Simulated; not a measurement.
{"formula": "Y4Rh3Cu", "space_group": "P4/mmm", "property": "relaxed structure and formation energy", "method": {"name": "r²SCAN", "program": "dft", "known_error": "On alloys and other crystals with few anions or none in our tests, it missed measured formation enthalpies by 0.05 eV per atom and volumes by 1.5% on average. Its competing phases and elements may have used any of our builds. Put on one zero, their energies agreed within 0.13 meV per atom in nine of ten, but about one magnetic run in fifty ended in another state."}, "notes": ["A learned potential took the relaxation's first steps, and DFT finished it. No distortion of lower symmetry was looked for, except any that an order of spins or orbitals brings, so the crystal may be unstable against one.", "The hull is built from a list of measured and predicted phases of these elements, in the same method. Most of those were relaxed by a learned potential and then loosely by DFT, which in a few left the potential's cell as it was.", "In our tests the cohesive energies of 22 transition metals missed by 0.4 eV per atom on average, and a compound carries its elements' errors in proportion.", "The states at the Fermi level are averaged over about 0.1 eV.", "A label such as Rh1 counts that element's sites, in the structure's order.", "The formation energy is relative to hcp Y (ferromagnetic in r²SCAN, unlike the real metal; the moments lower that metal by about 40 meV per Y atom), fcc Rh and fcc Cu.", "Our list of phases has no other structure of this formula, so none was compared."], "structure": {"cell": {"a": 4.836, "c": 6.894}, "sites": [["Y", "4i", 0, 0.5, 0.2475], ["Rh", "1a", 0, 0, 0], ["Rh", "1b", 0, 0, 0.5], ["Rh", "1c", 0.5, 0.5, 0], ["Cu", "1d", 0.5, 0.5, 0.5]], "relaxed_in": "r²SCAN", "before_relaxation": {"source": "a calculated one from the Alexandria database", "space_group": "P4/mmm", "cell": {"a": 4.847, "c": 7.013}, "sites": [["Y", "4i", 0, 0.5, 0.2472], ["Rh", "1a", 0, 0, 0], ["Rh", "1b", 0, 0, 0.5], ["Rh", "1c", 0.5, 0.5, 0], ["Cu", "1d", 0.5, 0.5, 0.5]]}}, "values": {"formation_energy_eV_per_atom": -0.708, "energy_above_hull_meV_per_atom": 21, "cohesive_energy_eV_per_atom": 5.3, "band_gap_eV": 0.0, "states_at_fermi_level_per_eV_per_atom": 0.59, "unenhanced_sommerfeld_coefficient_mJ_per_K2_per_mol_of_atoms": 1.4, "density_g_per_cm3": 7.5, "volume_Å3_per_atom": 20.15, "magnetic_order": "none", "dimensions_of_bonding": 3, "is_polar": false, "nearest_neighbours_Å": {"Y–Rh": 2.96, "Y–Cu": 2.98}, "neighbours": {"Y": "6 Rh (4 at 2.96 and 2 at 2.98 Å), 2 Cu at 2.98 Å and 6 Y (1 at 3.41, 4 at 3.42 and 1 at 3.48 Å)", "Rh1": "8 Y at 2.96 Å and 6 Rh (4 at 3.42 and 2 at 3.45 Å)", "Rh2": "8 Y at 2.98 Å, 4 Cu at 3.42 Å and 2 Rh at 3.45 Å", "Rh3": "8 Y at 2.96 Å, 4 Rh at 3.42 Å and 2 Cu at 3.45 Å", "Cu": "8 Y at 2.98 Å and 6 Rh (4 at 3.42 and 2 at 3.45 Å)"}, "lowest_mixture_of_other_formulas": [{"formula": "YRh", "space_group": "Pm-3m", "share_of_atoms": 0.5, "formation_energy_eV_per_atom": -0.874, "structure_is_from": "the Materials Project"}, {"formula": "Y2RhCu", "space_group": "P2_1/m", "share_of_atoms": 0.5, "formation_energy_eV_per_atom": -0.583, "structure_is_from": "OQMD"}], "energy_above_that_mixture_meV_per_atom": 21}, "notes_on_the_results": {"notes": ["No lower state came from starting with parallel or opposed spins. The first, coarse run had moments, which died in the relaxation."]}, "run_times": {"relaxation_and_ground_state": ["The learned potential PET-MAD, first guess at the structure, which DFT may not use (8 atoms): 17 s on 4 vCPUs (AMD EPYC).", "r²SCAN single point, 11 runs: from 7 s (8 atoms, 192 k-points, light settings) to 40 s (16 atoms, 100 k-points, spin-polarised, light settings) on 4 vCPUs (AMD EPYC), summing to 2.9 min.", "r²SCAN single point, 2 runs (16 atoms, spin-polarised, light settings): 15 s (96 k-points) and 20 s (5×5×5 k-mesh) on 16 vCPUs (AMD EPYC).", "r²SCAN relaxation, 3 runs (8 atoms, 4 steps): from 13 s to 17 s (both of those: 256 k-points, spin-polarised) on 16 vCPUs (AMD EPYC), summing to 43 s.", "r²SCAN single point with band energies (8 atoms, 256 k-points, bands at 149 k-points): 20 s on 4 vCPUs (AMD EPYC).", "Together these used 35 vCPU-minutes."]}}